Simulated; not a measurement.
{"formula": "Ba6RhAu2", "space_group": "P2_1/c", "property": "relaxed structure and formation energy", "method": {"name": "r²SCAN", "program": "dft", "known_error": "On alloys and other crystals with few anions or none in our tests, it missed measured formation enthalpies by 0.05 eV per atom and volumes by 1.5% on average. Its competing phases and elements may have used any of our builds. Put on one zero, their energies agreed within 0.13 meV per atom in nine of ten, but about one magnetic run in fifty ended in another state."}, "notes": ["A learned potential took the relaxation's first steps, and DFT finished it. No distortion of lower symmetry was looked for, except any that an order of spins or orbitals brings, so the crystal may be unstable against one.", "The values with spin–orbit coupling rest on a further run, with no atom moved. All the others leave it out.", "The hull is built from a list of measured and predicted phases of these elements, in the same method. Most of those were relaxed by a learned potential and then loosely by DFT, which in a few left the potential's cell as it was.", "In our tests the cohesive energies of 22 transition metals missed by 0.4 eV per atom on average, and a compound carries its elements' errors in proportion.", "The states at the Fermi level are averaged over about 0.1 eV.", "A label such as Ba1 counts that element's sites, in the structure's order.", "The formation energy is relative to bcc Ba, fcc Rh and fcc Au.", "Our list of phases has no other structure of this formula, so none was compared."], "structure": {"cell": {"a": 7.92, "b": 8.425, "c": 13.425, "beta": 119.09}, "sites": [["Ba", "4e", 0.068, 0.0659, 0.2332], ["Ba", "4e", 0.2542, 0.6963, 0.0862], ["Ba", "4e", 0.3666, 0.1799, 0.0589], ["Rh", "2a", 0, 0, 0], ["Au", "4e", 0.33, 0.1048, 0.7811]], "relaxed_in": "r²SCAN", "before_relaxation": {"source": "a calculated one from the Open Quantum Materials Database", "space_group": "P2_1/c", "cell": {"a": 7.857, "b": 8.525, "c": 13.525, "beta": 120.14}, "sites": [["Ba", "4e", 0.0784, 0.0546, 0.2389], ["Ba", "4e", 0.245, 0.6928, 0.0792], ["Ba", "4e", 0.3758, 0.1779, 0.0609], ["Rh", "2a", 0, 0, 0], ["Au", "4e", 0.3262, 0.1098, 0.7731]]}}, "values": {"formation_energy_eV_per_atom": -0.473, "energy_above_hull_meV_per_atom": 0, "cohesive_energy_eV_per_atom": 3.2, "band_gap_eV": 0.0, "states_at_fermi_level_per_eV_per_atom": 0.66, "unenhanced_sommerfeld_coefficient_mJ_per_K2_per_mol_of_atoms": 1.55, "density_g_per_cm3": 5.6, "volume_Å3_per_atom": 43.49, "magnetic_order": "none", "formation_energy_with_spin_orbit_eV_per_atom": -0.467, "band_gap_with_spin_orbit_eV": 0.0, "states_at_fermi_level_with_spin_orbit_per_eV_per_atom": 0.67, "dimensions_of_bonding": 3, "is_polar": false, "nearest_neighbours_Å": {"Ba–Rh": 2.96, "Ba–Au": 3.33}, "neighbours": {"Ba1": "1 Rh at 2.96 Å and 2 Au at 3.33 and 3.38 Å", "Ba2": "1 Rh at 3.11 Å and 2 Au at 3.33 and 3.48 Å", "Ba3": "1 Rh at 3.02 Å and 3 Au (1 at 3.33, 1 at 3.62 and 1 at 3.65 Å)", "Rh": "6 Ba (2 at 2.96, 2 at 3.02 and 2 at 3.11 Å) [octahedron]", "Au": "7 Ba at 3.33 to 3.65 Å"}, "lowest_mixture_of_other_formulas": [{"formula": "Ba5RhAu2", "space_group": "Pbam", "share_of_atoms": 0.444, "formation_energy_eV_per_atom": -0.512, "structure_is_by_analogy": true}, {"formula": "Ba3Au2", "space_group": "R-3", "share_of_atoms": 0.278, "formation_energy_eV_per_atom": -0.657, "structure_is_from": "the Materials Project"}, {"formula": "Ba4Rh", "space_group": "P3_121", "share_of_atoms": 0.278, "formation_energy_eV_per_atom": -0.199, "structure_is_by_analogy": true}], "energy_above_that_mixture_meV_per_atom": -8}, "notes_on_the_results": {"notes": ["The relaxed crystal is itself among the listed phases, one from OQMD.", "No lower state came from starting with parallel spins. The relaxation ended with a net 0.24 μB in its cell of 18 atoms, which counts as only a trace, so the final run had no spin."]}, "run_times": {"relaxation_and_ground_state": ["The learned potential PET-MAD, first guess at the structure, which DFT may not use (18 atoms): 14 s on 4 vCPUs (Intel Xeon).", "r²SCAN single point (18 atoms, 12 k-points, spin-polarised): 47 s on 4 vCPUs (AMD EPYC).", "r²SCAN single point, 3 runs (18 atoms, 48 k-points, light settings): from 13 s to 36 s (spin-polarised) on 16 vCPUs (AMD EPYC), summing to 82 s.", "r²SCAN relaxation, 2 runs (18 atoms): 50 s (120 k-points, 4 steps) and 2.0 min (60 k-points, spin-polarised, 6 steps) on 16 vCPUs (AMD EPYC).", "r²SCAN single point with band energies (18 atoms, 60 k-points, bands at 126 k-points): 49 s on 16 vCPUs (AMD EPYC).", "r²SCAN single point with density of states (18 atoms, 30 k-points, 240-point k-mesh for the density of states): 28 s on 16 vCPUs (AMD EPYC).", "r²SCAN+SOC single point with density of states (18 atoms, 30 k-points, 240-point k-mesh for the density of states): 91 s on 16 vCPUs (AMD EPYC).", "Together these used 1.9 vCPU-hours."]}}